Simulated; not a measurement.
{"formula": "CuSe2Br", "space_group": "P2_1/c", "property": "relaxed structure and formation energy", "method": {"name": "r²SCAN+rVV10", "program": "dft", "known_error": "On layered crystals in our tests, it missed measured formation enthalpies by 0.08 eV per atom and volumes by 1.9% on average. Its competing phases and elements may have used one too. Put on one zero, their energies agreed within 0.13 meV per atom in nine of ten, but about one magnetic run in fifty ended in another state."}, "notes": ["A learned potential took the relaxation's first steps, and DFT finished it. No distortion of lower symmetry was looked for, except any that an order of spins or orbitals brings, so the crystal may be unstable against one.", "The hull is built from a list of measured and predicted phases of these elements, in the same method. Most of those were relaxed by a learned potential and then loosely by DFT, which in a few left the potential's cell as it was.", "In our tests the cohesive energies of 22 transition metals missed by 0.4 eV per atom on average, and a compound carries its elements' errors in proportion.", "A label such as Se1 counts that element's sites, in the structure's order.", "The formation energy is relative to fcc Cu, trigonal Se and solid Br₂.", "Our list of phases has no other structure of this formula, so none was compared.", "r²SCAN binds monovalent Cu in halides too weakly against divalent Cu and the metal, by 0.3 to 0.5 eV for each Cu atom in our tests against measurement. So it makes the real CuCl, CuBr and CuI unstable, and halides with less Cu too stable.", "r²SCAN+rVV10 puts Cu's and Ag's filled d levels too high, so such a compound's gap is typically 0.6 to 1.1 eV too narrow, and can close."], "values": {"formation_energy_eV_per_atom": -0.241, "energy_above_hull_meV_per_atom": 0, "cohesive_energy_eV_per_atom": 2.99, "band_gap_eV": 0.82, "gap_is_direct": false, "least_direct_gap_eV": 0.91, "density_g_per_cm3": 5.0, "volume_Å3_per_atom": 25.01, "magnetic_order": "none", "dimensions_of_bonding": 2, "is_polar": false, "nearest_neighbours_Å": {"Se–Se": 2.31, "Cu–Se": 2.35, "Cu–Br": 2.42}, "neighbours": {"Cu": "2 Se at 2.35 and 2.36 Å and 2 Br at 2.42 and 2.43 Å [CuSe₂Br₂ tetrahedron, angles 106 to 117°]", "Se1": "2 Se at 2.31 and 2.53 Å and 1 Cu at 2.36 Å", "Se2": "2 Se at 2.31 and 2.53 Å and 1 Cu at 2.35 Å", "Br": "2 Cu at 2.42 and 2.43 Å (103° apart)"}, "shortest_distances_of_other_pairs_Å": {"Cu–Cu": 3.79}, "lowest_mixture_of_other_formulas": [{"formula": "CuSe3Br", "space_group": "Pmna", "share_of_atoms": 0.625, "formation_energy_eV_per_atom": -0.179, "structure_is_from": "the Materials Project"}, {"formula": "CuBr2", "space_group": "C2/m", "share_of_atoms": 0.188, "formation_energy_eV_per_atom": -0.422, "structure_is_from": "the Materials Project"}, {"formula": "CuSe2", "space_group": "Pnnm", "share_of_atoms": 0.188, "formation_energy_eV_per_atom": -0.147, "structure_is_from": "the Materials Project"}], "energy_above_that_mixture_meV_per_atom": -22}, "structure": {"cell": {"a": 7.853, "b": 4.807, "c": 11.84, "beta": 116.46}, "sites": [["Cu", "4e", 0.1847, 0.1648, 0.2478], ["Se", "4e", 0.3002, -0.0008, 0.6543], ["Se", "4e", 0.4233, 0.6733, 0.8414], ["Br", "4e", 0.0999, 0.0855, 0.8928]], "relaxed_in": "r²SCAN+rVV10", "before_relaxation": {"source": "a calculated one from the Materials Project", "space_group": "P2_1/c", "cell": {"a": 7.883, "b": 4.877, "c": 12.166, "beta": 114.97}, "sites": [["Cu", "4e", 0.1851, 0.1381, 0.2496], ["Se", "4e", 0.3055, 0.0283, 0.6601], ["Se", "4e", 0.4212, 0.695, 0.8382], ["Br", "4e", 0.0911, 0.1117, 0.8873]]}}, "notes_on_the_results": {"notes": ["Through its 2 Se and 2 Br, Cu shares corners with 2 Cu (Cu–Br–Cu 103°).", "The strongest bonds, judged by their lengths, form layers, and the shortest contact between those is Se–Br at 3.42 Å.", "No moments survive from a start with parallel spins.", "The band gap is indirect, from a point near k = (0.43, 0, −0.54) to Γ. The least direct gap lies at a point near k = (0.38, 0, −0.43). Here k is in the reciprocal axes of the conventional cell."]}, "run_times": {"relaxation_and_ground_state": ["r²SCAN+rVV10 single point, 2 runs (16 atoms): 10 s (24 k-points, spin-polarised) and 18 s (128 k-points) on 16 vCPUs (AMD EPYC).", "r²SCAN+rVV10 relaxation, 3 runs (16 atoms): from 13 s (48 k-points, 2 steps) to 41 s (48 k-points, 12 steps) on 16 vCPUs (AMD EPYC), summing to 67 s.", "r²SCAN+rVV10 single point with band energies, 3 runs (16 atoms, 60 k-points): from 12 s (bands at 38 k-points) to 27 s (bands at 125 k-points) on 16 vCPUs (AMD EPYC), summing to 51 s.", "Together these used 39 vCPU-minutes."]}}